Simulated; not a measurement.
{"formula": "BaS3", "space_group": "P2_12_12", "property": "relaxed structure and formation energy", "method": {"name": "r²SCAN+rVV10", "program": "dft", "known_error": "On compounds with a large volume per atom in our tests, it missed measured formation enthalpies by 0.06 eV per atom and volumes by 1.7% on average. Its competing phases and elements may have used any of our builds. Put on one zero, their energies agreed within 0.13 meV per atom in nine of ten, but about one magnetic run in fifty ended in another state."}, "notes": ["A learned potential took the relaxation's first steps, and DFT finished it. No distortion of lower symmetry was looked for, except any that an order of spins or orbitals brings, so the crystal may be unstable against one.", "The hull is built from a list of measured and predicted phases of these elements, in the same method. Most of those were relaxed by a learned potential and then loosely by DFT, which in a few left the potential's cell as it was.", "A label such as Ba1 counts that element's sites, in the structure's order.", "The formation energy is relative to bcc Ba and orthorhombic S₈.", "A real form can lie above another if it is made at high pressure or temperature. DFT can also misrank two forms, as r²SCAN puts rutile above anatase, and hcp Co above bcc.", "The gap in r²SCAN+rVV10 is typically 20 to 30% too narrow, by our tests."], "values": {"formation_energy_eV_per_atom": -1.262, "energy_above_hull_meV_per_atom": 59, "cohesive_energy_eV_per_atom": 4.13, "band_gap_eV": 1.24, "gap_is_direct": false, "least_direct_gap_eV": 1.33, "density_g_per_cm3": 3.66, "volume_Å3_per_atom": 26.52, "magnetic_order": "none", "dimensions_of_bonding": 3, "is_polar": false, "nearest_neighbours_Å": {"S–S": 2.09, "Ba–S": 3.19}, "neighbours": {"Ba1": "10 S at 3.19 to 3.37 Å [2 more S at 3.92 Å]", "Ba2": "10 S (8 at 3.27 to 3.33 and 2 at 3.82 Å) [2 more S at 4.02 Å]", "S1": "2 S at 2.09 and 2.10 Å (105° apart) and 4 Ba (1 at 3.37 and 3 at 3.82 to 4.02 Å)", "S2": "1 S at 2.10 Å and 4 Ba at 3.19 to 3.33 Å", "S3": "1 S at 2.09 Å and 4 Ba (1 at 3.26 and 3 at 3.27 Å)"}, "lowest_mixture_of_other_formulas": [{"formula": "BaS2", "space_group": "C2/c", "share_of_atoms": 0.75, "formation_energy_eV_per_atom": -1.691, "structure_is_from": "the Materials Project"}, {"formula": "S", "share_of_atoms": 0.25}], "energy_above_that_mixture_meV_per_atom": 6}, "measured": ["Measured on BaS3 (P-421m): band gap 2.51 eV (nanostructure, diffuse reflectance).", "Measured on BaS3 (P-421m): density 3.94 g/cm³.", "Measured on BaS3 (P-421m): density 3.94 g/cm³ (single crystal, X-ray density, X-ray diffraction).", "Measured on BaS3 (P-421m): optical gap 2.6 eV (give or take 0.1, at room temperature, from a Tauc plot of transmittance, on a polycrystalline film).", "Measured: volume 24.16 Å³/atom (diffraction)."], "structure": {"cell": {"a": 8.424, "b": 9.987, "c": 5.043}, "sites": [["Ba", "2a", 0, 0, 0.0142], ["Ba", "2b", 0, 0.5, 0.9727], ["S", "4c", 0.1861, 0.2092, 0.5925], ["S", "4c", 0.2447, 0.0076, 0.5308], ["S", "4c", 0.2499, 0.2491, 0.9857]], "relaxed_in": "r²SCAN+rVV10", "before_relaxation": {"source": "a calculated one from the Materials Project", "space_group": "P2_12_12", "cell": {"a": 8.552, "b": 10.107, "c": 5.091}, "sites": [["Ba", "2a", 0, 0, 0.0128], ["Ba", "2b", 0, 0.5, 0.9723], ["S", "4c", 0.1901, 0.2081, 0.5903], ["S", "4c", 0.245, 0.0091, 0.5311], ["S", "4c", 0.2497, 0.2483, 0.9797]]}}, "notes_on_the_results": {"notes": ["Through its 10 S, each Ba shares faces with 4 Ba, edges with 2 Ba, and corners with 8 Ba.", "The crystal lies 59 meV per atom above another structure of this formula, one from the Materials Project in space group P-42_1m. That structure has a formation energy of −1.321 eV per atom and 24.6 Å³ per atom, and is listed with 8 atoms in its primitive cell. On its own mesh of k-points, that structure's gap is 1.8 eV in r²SCAN+rVV10. The Materials Project or the COD lists a sample in that space group.", "The relaxed crystal is itself among the listed phases, one from the Materials Project, and the Materials Project or the COD lists a sample in its space group.", "No moments survive from a start with parallel spins.", "The band gap is indirect, from a point near k = (0.42, 0, 0.5) to the zone-boundary point k = (0, 0, 0.5). The least direct gap lies at a point near k = (0.22, 0, 0.5). Here k is in the reciprocal axes of the conventional cell."]}, "run_times": {"relaxation_and_ground_state": ["r²SCAN+rVV10 single point (16 atoms, 24 k-points, spin-polarised): 20 s on 4 vCPUs (AMD EPYC).", "r²SCAN+rVV10 single point (16 atoms, 96 k-points): 10 s on 16 vCPUs (AMD EPYC).", "r²SCAN+rVV10 relaxation (16 atoms, 24 k-points, 7 steps): 13 s on 16 vCPUs (AMD EPYC).", "r²SCAN+rVV10 single point with band energies, 3 runs (16 atoms, 24 k-points): from 8 s (bands at 21 k-points) to 16 s (bands at 54 k-points) on 16 vCPUs (AMD EPYC), summing to 33 s.", "Together these used 16 vCPU-minutes."]}}